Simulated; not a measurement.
{"formula": "CaAgScCl6", "space_group": "P-31c", "property": "electric field gradients and quadrupole couplings", "method": {"name": "r²SCAN+rVV10", "program": "dft", "known_error": "In our tests on 74 crystals, 83 quadrupole couplings of various elements lay typically 10% from the measured ones, and within 25% four times in five, though small ones can be far off."}, "notes": ["The gradients are for atoms at rest. Vzz is the tensor's principal value of largest size. A coupling is the size of eQVzz/h, for the isotope's tabulated quadrupole moment Q (Stone, IAEA, INDC(NDS)-0833, 2021).", "The remaining notes are on the crystal's structure and ground state.", "r²SCAN+rVV10 puts Cu's and Ag's filled d levels too high, so such a compound's gap is typically 1 to 2 eV too narrow, and can close."], "caution": "Some of these results are doubtful; see the notes after them.", "values": {"sites": {"Ag": {"Vzz_1e21_V_per_m2": 0.32, "asymmetry": 0.0}, "Ca": {"Vzz_1e21_V_per_m2": 0.95, "asymmetry": 0.0, "isotope": "43Ca", "quadrupole_coupling_size_MHz": 0.937, "highest_NQR_line_MHz": 0.201}, "Sc": {"Vzz_1e21_V_per_m2": 0.11, "asymmetry": 0.0, "isotope": "45Sc", "quadrupole_coupling_size_MHz": 0.584, "highest_NQR_line_MHz": 0.125}, "Cl": {"Vzz_1e21_V_per_m2": -6.33, "asymmetry": 0.96, "Vzz_axis": "at 84° to its shortest bond (to Sc)", "isotope": "35Cl", "quadrupole_coupling_size_MHz": 12.5, "highest_NQR_line_MHz": 7.15}}}, "structure": {"cell": {"a": 6.658, "c": 11.63}, "sites": [["Ag", "2b", 0, 0, 0], ["Ca", "2c", "1/3", "2/3", 0.25], ["Sc", "2d", "2/3", "1/3", 0.25], ["Cl", "12i", 0.0258, 0.3606, 0.6271]], "relaxed_in": "r²SCAN+rVV10", "starting_structure": "a calculated one from the Alexandria database"}, "ground_state": {"method": "r²SCAN+rVV10", "program": "dft", "energy_above_hull_meV_per_atom": 15, "magnetic_order": "none"}, "notes_on_the_results": {"notes": ["By Löwdin's projections, Cl's p orbital along the axis of Vzz holds 1.90 electrons, and the two across it 1.81 each on average. These counts move charge from anions to cations, so they compare only between sites with like neighbours, and to about 0.03 electron. In our tests an imbalance of under 0.2 electron followed the gradient poorly.", "Where the asymmetry is near 1, Vzz's sign and axis say little."]}, "run_times": {"this_property": ["r²SCAN+rVV10 single point with electric field gradients (18 atoms, 144 k-points): 17 s on 16 vCPUs (Intel Xeon).", "r²SCAN+rVV10 single point (18 atoms, 144 k-points): 18 s on 16 vCPUs (Intel Xeon).", "Together these used 9.3 vCPU-minutes."]}}